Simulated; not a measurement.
{"formula": "Na4FePtO6", "space_group": "C2", "property": "lattice thermal conductivity", "of": {"temperature_K": 300}, "method": {"name": "the phonons' Boltzmann equation with three-phonon, four-phonon and isotope scattering but none by electrons or spins, and wave-like tunnelling between branches, on forces from r²SCAN+U", "program": "The DFT code, phono3py 4.13 and FourPhonon 1.3, with our own scripts for the force constants", "known_error": "In our test on six metals, against the lattice's part in published calculations that have the electrons' scattering, three came within 15% and three were about 2 to 4 times too high, and four carbides and nitrides that we checked for their high values were 4 to 9 times too high."}, "notes": ["The crystal is taken as perfectly ordered, and any mixing of its elements on one kind of site, as in a solid solution, would usually lower the conductivity, and greatly if their masses differ widely.", "The conductivity is a mean over directions, for the perfect lattice as it is at 0 K, whether or not that survives to this temperature.", "The force constants were fitted to the forces in 142 randomly displaced supercells, without the long-range forces of Born charges, which need a gap.", "The forces are those of the ferrimagnetic state that was calculated, at 0 K. Heat that the spins carry is left out, and so is their scattering of phonons. That scattering would lower the lattice's part, above all where the spins are disordered.", "The strongest bonds set the cubic forces' share, which says little of a loosely held atom.", "The carriers' medians are weighted by the heat that each mode carries, and that of the free path needn't be the product of the other two. These medians follow whichever modes still carry the heat, so more scattering can raise them.", "Branches are counted from the lowest at each wavevector.", "The phonons' mesh has 810 wavevectors, and a listed mode's share of the heat is that of all its equivalent wavevectors together. The modes nearest Γ also stand for the longer waves that the mesh misses, so their shares, and those of the lowest frequencies, depend on the mesh.", "Tunnelling between branches is in the conductivity, and is left out of the shares of the heat and of the medians.", "An element's sites are numbered in the order in which the structure lists them.", "The heat capacity and the diffusivity too are the vibrations' alone.", "The supercells' electrons are smeared by 0.2 eV, which weakens any anomaly that comes from the Fermi surface.", "Wavevectors q are in the reciprocal axes of the conventional cell.", "The values leave out spin–orbit coupling.", "The remaining notes are on the crystal's structure and ground state.", "r²SCAN+U can choose the wrong magnetic order, or give one to a crystal that really has none."], "caution": "Some of these results are doubtful; see the notes after them.", "values": {"conductivity_W_per_m_K": 5.2, "conductivity_by_axis_W_per_m_K": {"a": 6.2, "b": 5.3, "c": 4.3}, "principal_conductivities_W_per_m_K": [4.0, 5.3, 6.2], "isotopically_pure_conductivity_W_per_m_K": 5.2, "conductivity_in_100_nm_grains_W_per_m_K": 3.8, "conductivity_by_axis_within_one_100_nm_grain_W_per_m_K": {"a": 4.5, "b": 4.1, "c": 2.9}, "frequency_below_which_heat_is_carried_in_100_nm_grains_cm-1": {"50%": 87, "90%": 226}, "percent_of_heat_by_the_lowest_three_branches_in_100_nm_grains": 82, "lattice_thermal_diffusivity_mm2_per_s": 1.7, "isochoric_heat_capacity_MJ_per_m3_K": 3.05, "heat_carriers": {"median_free_path_nm": 25, "median_speed_km_per_s": 3.2, "median_lifetime_ps": 7.5, "percent_of_heat_capacity_that_carries_half_the_heat": 0.94}, "frequency_below_which_heat_is_carried_cm-1": {"50%": 76, "90%": 197}, "percent_of_heat_by_frequency_cm-1": {"0 to 50": 27, "50 to 100": 48, "100 to 150": 12, "150 to 200": 3, "200 to 250": 5, "250 to 300": 3, "over 300": 3}, "percent_of_heat_by_branch": {"1": 24, "2": 29, "3": 34, "4": 0, "5": 0, "6": 1, "7 to 36": 12}, "modes_that_carry_the_most_heat": [{"branch": 3, "at": "q = (1/9, 0, 0)", "equivalent_wavevectors": 2, "frequency_cm-1": 43, "speed_km_per_s": 5.8, "lifetime_ps": 41, "percent_of_heat": 4.0}, {"branch": 3, "at": "q = (0, 0, 1/9)", "equivalent_wavevectors": 2, "frequency_cm-1": 38, "speed_km_per_s": 5.3, "lifetime_ps": 48, "percent_of_heat": 3.6}, {"branch": 3, "at": "q = (1/9, 1/5, −1/9)", "equivalent_wavevectors": 4, "frequency_cm-1": 62, "speed_km_per_s": 5.5, "lifetime_ps": 18, "percent_of_heat": 2.7}, {"branch": 2, "at": "q = (1/9, 0, −1/9)", "equivalent_wavevectors": 2, "frequency_cm-1": 28, "speed_km_per_s": 3.4, "lifetime_ps": 69, "percent_of_heat": 2.3}, {"branch": 3, "at": "q = (0, 1/5, 0)", "equivalent_wavevectors": 2, "frequency_cm-1": 44, "speed_km_per_s": 6.0, "lifetime_ps": 18, "percent_of_heat": 1.9}, {"branch": 1, "at": "q = (1/9, 0, −1/9)", "equivalent_wavevectors": 2, "frequency_cm-1": 27, "speed_km_per_s": 3.3, "lifetime_ps": 59, "percent_of_heat": 1.8}, {"branch": 3, "at": "q = (1/9, 1/5, 0)", "equivalent_wavevectors": 4, "frequency_cm-1": 63, "speed_km_per_s": 5.8, "lifetime_ps": 9.9, "percent_of_heat": 1.6}, {"branch": 2, "at": "q = (0, 1/5, 1/9)", "equivalent_wavevectors": 4, "frequency_cm-1": 36, "speed_km_per_s": 3.4, "lifetime_ps": 24, "percent_of_heat": 1.4}], "heat_capacity_weighted_anharmonic_linewidth_percent_of_frequency": 2.1, "cubic_forces_at_classical_thermal_displacements_percent_of_harmonic": 18, "four_phonon_percent_of_heat_carrying_phonons_scattering": 7, "tunnelling_percent_of_conductivity": 6}, "structure": {"cell": {"a": 5.384, "b": 9.32, "c": 5.604, "beta": 109.09}, "sites": [["Na", "2a", 0, 0, 0], ["Na", "2a", 0, 0.3163, 0], ["Na", "2a", 0, 0.6588, 0], ["Na", "2b", 0, 0.1578, 0.5], ["Fe", "2b", 0, 0.4909, 0.5], ["Pt", "2b", 0, 0.8253, 0.5], ["O", "4c", 0.2034, 0.6597, 0.708], ["O", "4c", 0.2485, 0.4731, 0.2914], ["O", "4c", 0.2433, 0.8413, 0.2931]], "relaxed_in": "r²SCAN+U (U = 2.5 eV on Fe)", "starting_structure": "a guess, made by putting other elements into another crystal's structure, and relaxing or resizing it with learned potentials"}, "ground_state": {"method": "r²SCAN+U", "program": "dft", "energy_above_hull_meV_per_atom": 16, "magnetic_order": "ferrimagnetic", "kind_of_order_is_decided_in_this_method": false}, "notes_on_the_results": {"notes": ["The direction of the lowest principal value lies 2° from the normal to a and b.", "In r²SCAN+U the crystal has no gap, or one of under 0.1 eV. Heat that electrons carry, which is most of a good metal's, is left out, and so is their scattering of phonons. In our test, InAs, InSb and black phosphorus, whose calculated gaps are under 0.1 eV, came within 13% of their measured conductivities. Cu, TiC and θ-TaN came within 15% of the lattice's part in published calculations that have that scattering, but W was 4 times as high. Al was about 2 to 3.5 times as high as published even without it. TiN, HfN, TaC and NbC, which were checked for their high values, were 4 to 9 times as high as published lattice parts.", "The conductivity would be 7% higher without four-phonon scattering, and unchanged in the relaxation-time approximation.", "Our own correction for the longest sound waves, which phono3py's mesh samples poorly, gives 12% of the conductivity.", "The grains' walls are taken to scatter every phonon. The conductivity in grains includes 0.31 W/(m K) of tunnelling, which was calculated again with the walls' scattering added to the modes' widths. The values by axis within one grain include tunnelling.", "Tunnelling isn't calculated again for the mean values without four-phonon scattering and with one isotope of each element, but is held at 0.31 W/(m K).", "By the fitted force constants, the lowest optical mode at Γ is 134 cm⁻¹, with 85% of its kinetic energy on Na (44% on Na2 and 23% on Na3) and 10% on Pt; and the lowest mode of the waves that double the cell, at q = (0, 0, 1/2), is 66 cm⁻¹, moving the atoms mostly along b, with 56% of its kinetic energy on Pt, 21% on O and 17% on Fe. A mode can be low because its atoms are heavy, so these shares needn't show which atom is held most loosely.", "A separate calculation of its harmonic spectrum, by frozen waves, found no imaginary mode at its own wavevectors.", "The remaining notes are on the crystal's structure and ground state.", "The magnetic order is undecided, since the lowest states are too close to rank with confidence.", "The ground state's Fermi level lies about 0.2 eV below a gap of about 2.0 eV, with 1 hole between them for every 12 atoms.", "The crystal comes out as a metal with its U, which suits insulators: a U favours moments, and an order of charges or orbitals that would open a gap can be missed."]}, "run_times": {"this_property": ["Drawing of randomly displaced supercells: 3 s on 4 vCPUs (AMD EPYC).", "r²SCAN+U single point, 146 runs (spin-polarised): from 16 s (36 atoms, 36 k-points) to 3.9 min (60 atoms, 40 k-points) on 16 vCPUs, summing to 2.9 h.", "phono3py and FourPhonon, phonon Boltzmann transport with three-phonon scattering and randomly sampled four-phonon processes, after a fit of force constants to given forces (12 atoms, 810 three-phonon q-points): 9.6 min on 16 vCPUs (AMD EPYC).", "Together these used 49 vCPU-hours."]}}